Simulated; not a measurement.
{"formula": "C8H9NO5S", "space_group": "P-1", "property": "refractive index and optical absorption", "method": {"name": "r²SCAN+rVV10 by independent particles, moved to HSE06's gap, without excitons, local fields, phonons or spin–orbit coupling", "program": "dft", "known_error": "In our tests on three crystals of molecules or rare-gas atoms the refractive index was 6 to 9% too high, partly because their relaxed cells are denser than the measured ones."}, "notes": ["Local fields, which are strong in a molecule or a molecular ion, would lower the index most along its bonds, and can halve the birefringence, though they hardly changed a carbonate's.", "The onsets rest on HSE06's gap, which is too narrow in such crystals, and leave out excitons, which lower a real edge and so take back much of that error, or reverse it. In our two tests, that gap lay 0.3 and 0.4 eV above the measured edge of absorption.", "Coordinates of k are in the reciprocal axes of the conventional cell.", "The remaining notes are on the crystal's structure and ground state.", "In a crystal of molecules, the gap in r²SCAN+rVV10 was typically 35 to 45% narrower than by G₀W₀ in our tests."], "structure": {"cell": {"a": 6.933, "b": 7.14, "c": 10.665, "alpha": 78.75, "beta": 72.75, "gamma": 63.72}, "sites": [["C", "2i", 0.0448, 0.2459, 0.3658], ["C", "2i", 0.1317, 0.4086, 0.1535], ["C", "2i", 0.121, 0.5614, 0.5934], ["C", "2i", 0.144, 0.3838, 0.6833], ["C", "2i", 0.1747, 0.2295, 0.2381], ["C", "2i", 0.196, 0.9769, 0.7586], ["C", "2i", 0.2478, 0.9294, 0.8916], ["C", "2i", 0.271, 0.5424, 0.4605], ["H", "2i", 0.017, 0.0577, 0.7702], ["H", "2i", 0.0704, 0.1088, 0.4345], ["H", "2i", 0.1069, 0.227, 0.9033], ["H", "2i", 0.2208, 0.4051, 0.0508], ["H", "2i", 0.2591, 0.8308, 0.713], ["H", "2i", 0.3024, 0.0808, 0.2039], ["H", "2i", 0.3339, 0.6863, 0.2932], ["H", "2i", 0.42, 0.7041, 0.0832], ["H", "2i", 0.4468, 0.5074, 0.8522], ["O", "2i", 0.1867, 0.0866, 0.9601], ["O", "2i", 0.2223, 0.7169, 0.3831], ["O", "2i", 0.3415, 0.7474, 0.935], ["O", "2i", 0.4281, 0.3774, 0.427], ["O", "2i", 0.4906, 0.643, 0.1578], ["N", "2i", 0.0219, 0.404, 0.8078], ["S", "2i", 0.3248, 0.1304, 0.6363]], "relaxed_in": "r²SCAN+rVV10", "starting_structure": "a measured one from the Crystallography Open Database"}, "values": {"refractive_index_at_long_wavelengths": 1.79, "electronic_permittivity": 3.2, "refractive_index_at_589_nm": 1.84, "refractive_index_at_589_nm_by_polarisation": {"at 18° from a": 1.55, "at 33° from c": 1.91, "nearly perpendicular to the ac plane": 2.03}, "birefringence_at_long_wavelengths": 0.424, "birefringence_at_589_nm": 0.482, "abbe_number": 19, "onset_of_direct_absorption_at_1_per_μm_eV": 3.7, "onset_above_band_gap_eV": 0.1, "onset_of_direct_absorption_at_10_per_μm_eV": 3.92, "direct_absorption_at_589_nm_per_μm": 0, "efficiency_of_an_ideal_solar_cell_0.5_μm_thick_by_direct_absorption_percent": 0.6}, "ground_state": {"method": "r²SCAN+rVV10", "program": "dft", "energy_above_hull_meV_per_atom": 174, "magnetic_order": "none"}, "notes_on_the_results": {"notes": ["Every transition is moved up by 0.81 eV, which makes the least direct gap 3.59 eV, as in HSE06. That is also its band gap.", "The transition across r²SCAN+rVV10's least direct gap, at the zone-boundary point k = (0.5, 0.5, 0), is forbidden or nearly so: its Kane energy 2|p|²/m is under 0.01 eV. The first transition at that point whose mean Kane energy is 1 eV or more lies 0.83 eV higher.", "Some polarisation reaches 1 per μm at 3.67 eV, and at 4.01 eV all of them do, a spread of 0.35 eV. The first polarisation lies at 29° from c and the last at 14° from a, 82° apart.", "Up to 11 eV, the mean ε₂, smoothed by 0.1 eV, has 6 peaks, of which the lowest in energy and the most prominent are 1.3 at 4.0 eV, 3.3 at 4.6 eV, 2.8 at 6.4 eV and 2.0 at 8.8 eV.", "The remaining notes are on the crystal's structure and ground state.", "Its volume ends 8% smaller than in the measured structure from which it began. The calculation leaves out thermal and zero-point expansion."]}, "run_times": {"this_property": ["HSE06 single point with band energies (48 atoms, 24 k-points, bands at 4 k-points): 19 s on 32 vCPUs (AMD EPYC).", "r²SCAN+rVV10 single point with independent-particle optics (48 atoms, 40 k-points, 194 bands, k·p interpolation between the k-points): 67 s on 16 vCPUs (Intel Xeon).", "r²SCAN+rVV10 single point with independent-particle optics (48 atoms, 40 k-points, 1 k-point for the optics, 67 empty bands): 56 s on 16 vCPUs (Intel Xeon).", "Together these used 43 vCPU-minutes."]}}